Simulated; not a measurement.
{"formula": "Ti4Ni3Cu", "space_group": "P2", "property": "magnetic ground state among collinear orders", "method": {"name": "r²SCAN", "program": "dft", "known_error": "On metals with no moment on V to Ni or in an f shell in our tests, it told rightly whether a magnet has a net moment or is an antiferromagnet in 4 of 7, gave moments to 7 of 18 that have no magnetic order, and made weak magnets' moments several times too large. Its competing phases and elements may have used any of our builds. Put on one zero, their energies agreed within 0.13 meV per atom in nine of ten, but about one magnetic run in fifty ended in another state."}, "notes": ["The moments are spins alone, and a site's is that within a sphere whose radius is about 0.4 of its atom's shortest bond.", "A label such as Ti2 counts that element's sites, in the structure's order.", "The polarisation is averaged over about 0.1 eV.", "Moments that are too large can reverse the polarisation's sign, as they do in iron.", "In our tests r²SCAN made most magnetic metals' net moments too large, a few by over half. A weak moment can be several times too large, and even a large one may not be real."], "caution": "Some of these results are doubtful; see the notes after them.", "values": {"magnetic_order": "ferrimagnetic", "kind_of_order_is_decided_in_this_method": true, "net_moment_μB_per_formula_unit": 0.67, "magnetisation_T": 0.072, "site_moments_μB": {"Ti2": 0.03, "Ti1": 0.7, "Ti3": 0.14, "Ti4": -0.51, "Ti5": -0.13, "Ti6": 0.39, "Ni1": 0.18, "Ni2": -0.15, "Ni3": 0.04}, "spin_polarisation_at_fermi_level_percent": 8, "list_of_orders": [{"order": "parallel spins (0.2 μB on Ni)", "energy_meV_per_magnetic_atom": 0}, {"order": "spins opposed in 1/3 of the Ni–Ti pairs at 2.56 Å, half of the Ti–Ti pairs at 4.21 Å and none at 4.25 Å (0.3 μB on Ni)", "energy_meV_per_magnetic_atom": 14.9}]}, "structure": {"cell": {"a": 4.251, "b": 6.262, "c": 8.188, "beta": 91.03}, "sites": [["Ti", "1a", 0, 0, 0], ["Ti", "1a", 0, 0.4942, 0], ["Ti", "1b", 0, 0.0072, 0.5], ["Ti", "1b", 0, 0.5007, 0.5], ["Ti", "2e", 0.4664, 0.4951, 0.7309], ["Ti", "2e", 0.4802, 0.0043, 0.7701], ["Ni", "1c", 0.5, 0.2938, 0], ["Ni", "1d", 0.5, 0.2095, 0.5], ["Ni", "2e", 0.0556, 0.7334, 0.2495], ["Ni", "2e", 0.0574, 0.2648, 0.2497], ["Cu", "1c", 0.5, 0.7156, 0], ["Cu", "1d", 0.5, 0.7848, 0.5]], "relaxed_in": "r²SCAN", "starting_structure": "a calculated one from the Alexandria database"}, "ground_state": {"method": "r²SCAN", "program": "dft", "energy_above_hull_meV_per_atom": 64}, "notes_on_the_results": {"notes": ["By their coarse meshes of k-points, the list's energies can be several meV off.", "The crystal's relaxation began in space group Pmma with 16 atoms in the primitive cell, and didn't keep that symmetry.", "Spins are parallel out to 4.25 Å, and opposed in all of the Ti4–Ti6 pairs at 4.31 Å and in all at 4.34 Å.", "This is the lowest state found from 87 collinear starts. The list's distances and energies, per magnetic atom, are from rougher runs with fewer k-points, on one structure from earlier in the search, far from the final one. The order that ends lowest has none of Ni–Ti at 2.56 Å, all of Ti–Ti at 4.21 Å and none at 4.25 Å opposed. With the two compared states relaxed and with the full k-points, this state lies 6.8 meV per magnetic atom below parallel spins. The atoms that count as magnetic here are half of the Ti."]}}